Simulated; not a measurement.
{"material": "Pnma SrNbO₃(100) on I4₁/amd Sn(100)", "family": "joints between two conductors", "design": {"substrate": "Sn", "film": "SrNbO3", "fit": 1}, "method": "One abrupt interface between two stoichiometric slabs in vacuum, at 0 K, with the film strained to the substrate. Indices are on the axes of each space group's standard setting. Each crystal was relaxed beforehand in r²SCAN+rVV10 in VASP. The learned potential PET-MAD ranked its faces and endings, and with D3 chose the arrangement, and but for magnetic metals and some other magnets set the film's thinning and inner displacements and each slab's far face, which DFT holds as they are. r²SCAN+rVV10 in our DFT code (PAW, 480 eV, dipole correction) relaxed up to 6 Å on each side of the interface, and the same atoms of each slab alone, for up to three pairs of endings. The values are those of the pair with the highest work of separation less the cost of its two cuts, which is the potential's less what the bare slabs gain in DFT.", "check_against_measurements": {"summary": "The works were compared with published values for 30 pairs. The 6 pairs of solid elements, whose values rest on estimated surface energies, were 0.27 J/m² off (root mean square), but the 24 of a metal on a carbide, nitride or boride, mostly measured as liquid drops and then raised by 28% (the median by which the solid metals' calculated surface energies exceed their liquids' measured surface tensions), were 1.3 J/m² too high on average, and their differences hardly beat predicting none (1.15 against 1.26 J/m²). The work functions of 41 faces, nearly all of elements, were 0.31 eV off, and 0.11 eV too low on average. Works between other compounds, and the distance, are unchecked. About a fifth of the library was added after this comparison: most of its magnets, ordered alloys and semimetals, every crystal of over 24 atoms, and those with Pr, Nd or a noble gas.", "properties": {"work of separation": {"bar": "missed, with an error in a change of 1.18 J/m², against a bar of 0.45 and 1.44 for predicting no change", "least_change_taken_as_resolved": "1.45 J/m²"}, "contact potential": {"bar": "missed, with an error in a change of 0.41 eV, against a bar of 0.30 and 0.82 for predicting no change", "least_change_taken_as_resolved": "0.45 eV"}}}, "warnings": ["SrNbO₃ is taken to have no magnetic order, and so has no spin here, whether or not r²SCAN would give it a moment.", "Nothing tests how far the two crystals would react in time, or whether this interface could be grown. Other faces, endings or oxygen contents can give very different values."], "substrate": {"formula": "Sn", "space_group": "I4_1/amd", "lattice_lengths_A": [5.836, 5.836, 3.185], "face": "(100)", "cells_in_the_ending": 1, "outer_planes_before_relaxing": "Sn₂, Sn₂ at 2.9 Å", "bare_work_function_eV": 4.11}, "film": {"formula": "SrNbO3", "space_group": "Pnma", "lattice_lengths_A": [5.676, 8.051, 5.684], "face": "(100)", "cells_in_the_ending": 1, "outer_planes_before_relaxing": "SrNb₂O₂, O₄ at 1.4 Å, Sr₂Nb₂O₂ at 2.9 Å (the cut goes through a plane of Sr₂Nb₂O₂, and leaves it partly filled, with SrNb₂O₂)", "on_the_relaxed_bare_face": "each element's outermost atom lies at a depth of 0.0 Å for O, 0.2 Å for Nb and 0.2 Å for Sr", "note": "The lattice lengths are the unstrained crystal's, and the bare levels the strained film's.", "bare_work_function_eV": 3.4}, "fit": "2 cells of SrNbO₃(100) on 5 of Sn(100), with [001] along [010], in 93.0 Å² and 140 atoms; the film is strained by +2.7% and −1.1% in the plane and −1.1% along its normal", "values": {"work_of_separation_J_per_m2": 1.89, "shortest_distance_across_A": 2.92, "contact_potential_eV": -0.7}, "standard_errors": {}, "definitions": {"work_of_separation_J_per_m2": "The energy to part the interface into two relaxed slabs, with the film still strained.", "shortest_distance_across_A": "The shortest distance between an atom of the substrate and one of the film.", "contact_potential_eV": "The film's work function less the substrate's, on the bare faces that join."}, "search": ["the learned potential PET-MAD, with D3's dispersion, relaxed 30 placings of 3 pairs of endings, and has a work of separation of 1.92 J/m² for this one", "Sn ends, before relaxing and in one cell of its face, in Sn₂, Sn₂ at 2.9 Å", "SrNbO₃ ends, before relaxing and in one cell of its face, in SrNb₂O₂, O₄ at 1.4 Å, Sr₂Nb₂O₂ at 2.9 Å (the cut goes through a plane of Sr₂Nb₂O₂, and leaves it partly filled, with SrNb₂O₂)"], "other_endings": ["in the same DFT with SrNbO₃ ending in O₂, Sr₂Nb₂O₂ at 1.3 Å, O₄ at 2.7 Å (the cut goes through a plane of O₄, and leaves it partly filled, with O₂), which ranks 0.67 J/m² behind: contact potential −1.25 eV and work of separation 1.13 J/m², with a bare work function of 2.86 eV for SrNbO₃ and O–Sn nearest across (its joined cell's furthest atom, of Sn, moved 0.82 Å; less sure, for a slab that may have changed form)", "in the same DFT with SrNbO₃ ending in Sr, O₄ at 1.4 Å, Sr₂Nb₂O₂ at 2.8 Å (the cut goes through a plane of Sr₂Nb₂O₂, and leaves it partly filled, with Sr), which ranks 1.16 J/m² behind: contact potential −2.20 eV and work of separation 0.83 J/m², with a bare work function of 1.91 eV for SrNbO₃ and Sr–Sn nearest across (its joined cell's furthest atom, of Sr, moved 1.64 Å; less sure, for a rearranged joined cell and a slab that may have changed form)"], "bonding": "shortest distance across 2.92 Å (Nb–Sn, the film's atom first); contacts within 1.17 times their covalent radii and 0.7 Å of both atoms' shortest: Nb–Sn 11.8 per nm² at 2.92–3.37 Å, Sr–Sn 6.5 per nm² at 3.24–3.56 Å", "structure": {"cell_A": [[0.0, 5.836, 0.0], [-15.926, 0.0, 0.0], [0.0, 0.0, 38.4]], "symbols": "Sn Sn Sn Sn Sn Sn Sn Sn Sn Sn Sn Sn Sn Sn Sn Sn Sn Sn Sn Sn Sn Sn Sn Sn Sn Sn Sn Sn Sn Sn Sn Sn Sn Sn Sn Sn Sn Sn Sn Sn Sr O O O O Sr O Nb Nb O Sr O O O O Sr O Nb Nb O Sr O O O O Sr O Nb Nb O Sr O O O O Sr O Nb Nb O Sr O O O O Sr O Nb Nb O Sr O O O O Sr O Nb Nb O Sr O O O O Sr O Nb Nb O Sr O O O O Sr O Nb Nb O Sr O O O O Sr O Nb Nb O Sr O O O O Sr O Nb Nb O", "substrate_atoms": 40, "positions_from_the_learned_potential_A": [[-9.99, 2.92, 6.88], [-13.18, 0.0, 6.92], [-11.79, 5.84, 9.64], [-11.32, 2.92, 9.62], [-10.28, 2.93, 12.54], [-12.75, 5.81, 12.59], [-12.16, 5.69, 15.48], [-10.85, 2.84, 15.38], [-6.81, 2.92, 6.88], [-9.99, 0.0, 6.92], [-8.61, 5.84, 9.64], [-8.13, 2.92, 9.62], [-7.13, 2.93, 12.73], [-9.57, 0.0, 12.65], [-8.98, 0.11, 15.56], [-7.75, 2.87, 15.67], [-3.62, 2.92, 6.88], [-6.81, 0.0, 6.92], [-5.42, 5.84, 9.64], [-4.95, 2.92, 9.62], [-3.87, 2.91, 12.41], [-6.4, 0.0, 12.57], [-5.84, 0.1, 15.43], [-4.67, 2.99, 15.21], [-0.44, 2.92, 6.88], [-3.62, 0.0, 6.92], [-2.24, 5.84, 9.64], [-1.76, 2.92, 9.62], [-0.77, 2.91, 12.68], [-3.21, 5.82, 12.57], [-2.54, 5.82, 15.43], [-1.49, 2.79, 15.56], [-13.18, 2.92, 6.88], [-0.44, 0.0, 6.92], [-14.98, 5.84, 9.64], [-14.5, 2.92, 9.62], [-13.48, 2.91, 12.58], [-15.9, 5.81, 12.64], [-15.35, 0.13, 15.57], [-14.16, 2.87, 15.43], [-0.23, 4.41, 31.52], [-2.06, 5.74, 30.46], [-6.36, 5.74, 30.46], [-1.83, 2.97, 30.32], [-14.56, 2.97, 30.32], [-4.22, 1.39, 29.52], [-0.23, 4.67, 28.78], [-6.19, 4.38, 29.12], [-2.24, 4.38, 29.12], [-4.21, 4.08, 29.11], [-0.23, 1.42, 29.11], [-2.56, 0.13, 27.77], [-5.86, 0.14, 27.77], [-2.12, 3.07, 27.53], [-14.26, 3.07, 27.53], [-4.21, 4.37, 26.34], [-0.23, 1.22, 26.36], [-6.17, 1.46, 26.28], [-2.24, 1.46, 26.28], [-4.21, 1.73, 26.13], [-0.23, 4.35, 26.23], [-2.38, 5.74, 24.97], [-6.03, 5.74, 24.98], [-2.06, 2.83, 24.78], [-14.33, 2.82, 24.77], [-4.21, 1.47, 23.52], [-0.23, 4.63, 23.49], [-6.2, 4.38, 23.47], [-2.22, 4.38, 23.47], [-4.21, 4.13, 23.45], [-0.23, 1.46, 23.43], [-2.36, 0.07, 22.17], [-6.06, 0.07, 22.15], [-2.04, 3.0, 22.02], [-14.36, 3.0, 22.03], [-4.23, 4.35, 20.68], [-0.23, 1.23, 20.79], [-6.22, 1.44, 20.62], [-2.2, 1.46, 20.67], [-4.21, 1.66, 20.75], [-0.2, 4.41, 20.66], [-2.4, 5.79, 19.36], [-6.01, 5.75, 19.33], [-2.17, 2.84, 19.27], [-14.28, 2.96, 19.28], [-4.18, 1.45, 18.11], [-0.24, 4.51, 18.15], [-6.24, 4.31, 17.88], [-2.16, 4.35, 17.98], [-4.19, 4.18, 18.06], [-8.19, 4.41, 31.52], [-10.03, 5.74, 30.46], [-14.32, 5.74, 30.46], [-9.79, 2.97, 30.32], [-6.6, 2.97, 30.32], [-12.18, 1.39, 29.52], [-8.19, 4.67, 28.78], [-14.15, 4.38, 29.12], [-10.2, 4.38, 29.12], [-12.17, 4.08, 29.11], [-8.2, 1.42, 29.11], [-10.52, 0.13, 27.77], [-13.83, 0.14, 27.77], [-10.08, 3.07, 27.53], [-6.29, 3.07, 27.53], [-12.17, 4.37, 26.34], [-8.19, 1.22, 26.36], [-14.14, 1.46, 26.28], [-10.21, 1.46, 26.28], [-12.17, 1.73, 26.13], [-8.19, 4.35, 26.23], [-10.35, 5.74, 24.97], [-13.99, 5.74, 24.98], [-10.02, 2.83, 24.78], [-6.36, 2.82, 24.77], [-12.17, 1.47, 23.52], [-8.19, 4.63, 23.49], [-14.16, 4.38, 23.47], [-10.18, 4.38, 23.47], [-12.17, 4.13, 23.45], [-8.19, 1.46, 23.43], [-10.33, 0.07, 22.12], [-14.01, 0.07, 22.13], [-9.99, 2.99, 22.02], [-6.37, 2.99, 21.99], [-12.16, 4.43, 20.68], [-8.19, 1.22, 20.76], [-14.19, 1.52, 20.64], [-10.16, 1.51, 20.62], [-12.17, 1.73, 20.76], [-8.19, 4.4, 20.64], [-10.41, 0.05, 19.26], [-13.98, 0.07, 19.28], [-10.08, 2.94, 19.25], [-6.24, 2.81, 19.2], [-12.21, 1.67, 18.16], [-8.19, 4.55, 18.2], [-14.17, 4.46, 17.89], [-10.15, 4.45, 17.88], [-12.18, 4.14, 18.21]], "relaxed_positions_A": [[-9.99, 2.92, 6.88], [-13.18, 0.0, 6.92], [-11.79, 5.84, 9.64], [-11.32, 2.92, 9.62], [-10.25, 2.92, 12.49], [-12.72, 5.84, 12.6], [-12.14, 5.62, 15.48], [-10.91, 2.86, 15.31], [-6.81, 2.92, 6.88], [-9.99, 0.0, 6.92], [-8.61, 5.84, 9.64], [-8.13, 2.92, 9.62], [-7.12, 2.92, 12.73], [-9.57, -0.0, 12.62], [-8.93, 0.04, 15.52], [-7.84, 2.88, 15.66], [-3.62, 2.92, 6.88], [-6.81, 0.0, 6.92], [-5.42, 5.84, 9.64], [-4.95, 2.92, 9.62], [-3.84, 2.9, 12.38], [-6.38, -0.0, 12.56], [-5.82, 0.05, 15.42], [-4.74, 3.02, 15.17], [-0.44, 2.92, 6.88], [-3.62, 0.0, 6.92], [-2.24, 5.84, 9.64], [-1.76, 2.92, 9.62], [-0.77, 2.91, 12.65], [-3.2, 5.81, 12.55], [-2.56, 5.77, 15.4], [-1.54, 2.75, 15.54], [-13.18, 2.92, 6.88], [-0.44, 0.0, 6.92], [-14.98, 5.84, 9.64], [-14.5, 2.92, 9.62], [-13.48, 2.93, 12.56], [-15.87, 5.81, 12.62], [-15.32, 0.11, 15.53], [-14.19, 2.93, 15.41], [-0.24, 4.43, 31.49], [-2.07, 5.75, 30.44], [-6.36, 5.75, 30.44], [-1.84, 2.99, 30.3], [-14.57, 2.98, 30.3], [-4.22, 1.41, 29.5], [-0.24, 4.69, 28.76], [-6.2, 4.4, 29.1], [-2.25, 4.4, 29.1], [-4.22, 4.1, 29.08], [-0.24, 1.43, 29.09], [-2.56, 0.15, 27.75], [-5.87, 0.15, 27.75], [-2.13, 3.08, 27.51], [-14.27, 3.09, 27.5], [-4.22, 4.39, 26.32], [-0.23, 1.24, 26.34], [-6.18, 1.48, 26.26], [-2.25, 1.48, 26.26], [-4.22, 1.75, 26.11], [-0.24, 4.37, 26.2], [-2.39, 5.76, 24.95], [-6.04, 5.75, 24.95], [-2.07, 2.84, 24.75], [-14.33, 2.84, 24.75], [-4.21, 1.49, 23.49], [-0.23, 4.64, 23.47], [-6.21, 4.4, 23.45], [-2.22, 4.4, 23.45], [-4.21, 4.15, 23.43], [-0.24, 1.47, 23.4], [-2.37, 0.09, 22.15], [-6.06, 0.09, 22.14], [-2.05, 3.01, 22.0], [-14.36, 3.01, 22.02], [-4.23, 4.34, 20.64], [-0.23, 1.24, 20.76], [-6.23, 1.45, 20.62], [-2.2, 1.47, 20.66], [-4.22, 1.66, 20.73], [-0.21, 4.42, 20.6], [-2.42, 5.78, 19.36], [-5.99, 5.75, 19.33], [-2.18, 2.86, 19.26], [-14.29, 3.01, 19.28], [-4.18, 1.45, 18.06], [-0.26, 4.56, 18.09], [-6.25, 4.31, 17.88], [-2.18, 4.35, 17.96], [-4.19, 4.16, 18.0], [-8.2, 4.43, 31.49], [-10.03, 5.75, 30.44], [-14.33, 5.75, 30.44], [-9.8, 2.99, 30.3], [-6.6, 2.98, 30.3], [-12.19, 1.41, 29.5], [-8.2, 4.69, 28.76], [-14.16, 4.4, 29.1], [-10.21, 4.4, 29.1], [-12.18, 4.1, 29.08], [-8.2, 1.43, 29.09], [-10.53, 0.15, 27.75], [-13.83, 0.15, 27.75], [-10.09, 3.08, 27.51], [-6.3, 3.09, 27.5], [-12.18, 4.39, 26.32], [-8.2, 1.24, 26.34], [-14.14, 1.48, 26.26], [-10.21, 1.48, 26.26], [-12.18, 1.75, 26.11], [-8.2, 4.37, 26.2], [-10.35, 5.76, 24.95], [-14.0, 5.75, 24.95], [-10.03, 2.84, 24.75], [-6.37, 2.84, 24.75], [-12.18, 1.49, 23.49], [-8.2, 4.64, 23.47], [-14.17, 4.4, 23.45], [-10.19, 4.4, 23.45], [-12.18, 4.15, 23.43], [-8.2, 1.47, 23.4], [-10.34, 0.08, 22.09], [-14.01, 0.09, 22.1], [-9.99, 3.0, 22.0], [-6.38, 3.01, 21.97], [-12.18, 4.45, 20.64], [-8.2, 1.24, 20.73], [-14.2, 1.54, 20.62], [-10.16, 1.53, 20.6], [-12.18, 1.75, 20.72], [-8.2, 4.41, 20.61], [-10.43, 0.08, 19.22], [-13.96, 0.09, 19.26], [-10.07, 2.98, 19.23], [-6.23, 2.81, 19.17], [-12.22, 1.68, 18.1], [-8.18, 4.63, 18.18], [-14.18, 4.5, 17.87], [-10.17, 4.49, 17.85], [-12.19, 4.13, 18.17]], "largest_force_eV_per_A": 0.05}, "run_times": ["structure search with the learned potential PET-MAD and D3 (140 atoms): 502 s on 16 vCPUs (AMD EPYC).", "r²SCAN+rVV10 relaxation of a slab in our DFT code, 3 runs (100 to 140 atoms): 1,799 to 7,150 s each on 16 vCPUs (AMD EPYC, Intel Xeon).", "r²SCAN+rVV10 single point of a slab in our DFT code, 3 runs (100 to 140 atoms): 388 to 2,154 s each on 16 vCPUs (Intel Xeon).", "r²SCAN+rVV10 relaxation of a slab in our DFT code, 4 runs (40 to 140 atoms): 103 to 980 s each on 16 vCPUs (AMD EPYC, Intel Xeon).", "r²SCAN+rVV10 single point of a slab in our DFT code, 4 runs (40 to 140 atoms): 47 to 344 s each on 16 vCPUs (Intel Xeon)."]}